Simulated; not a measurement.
{"formula": "NbSe2", "space_group": "P6_3/mmc", "property": "orbital make-up of the electronic states", "method": {"name": "r²SCAN+rVV10, with Löwdin's projections of the states", "program": "our DFT code", "known_error": "In our tests on 61 crystals, our DFT code and VASP agreed within 0.05 eV on a centre and 1 point on a share nine times in ten, but another choice of orbitals often changes a share by 10 to 60% of itself, and typically moves a centre by 0.1 eV, or by 0.3 for an early metal's d and 0.7 for a metal's p."}, "notes": ["Our DFT code projects the states on free atoms' orbitals, made orthogonal by Löwdin's method, and our own script averages over energy, so counts and shares are approximate.", "A shell's centre is the mean energy of the middle 80% of its filled states, over all its element's atoms, and its marks are the means around their 10% and 90% points. Its count includes its share of the bonds, so a formally empty shell has one too.", "Energies are from the Fermi level, and states are counted down to −17 eV. A shell may have gaps between its marks, so its centre is a mean and needn't be a level. Weight in a distant band can pull a mark far out, and the centre too.", "Densities of states are of both spins, and are converged to about 5%, except beside narrow peaks and in dips. Those at the Fermi level are averaged over about 0.1 eV, so beside a steep edge they take in its tail.", "The rest of the states lies in shells that aren't named, such as most elements' outer s, or in no orbital, as between the atoms. Most metals' empty p shells aren't projected on, so their neighbours' counts and shares take in part of that weight.", "These states are calculated without spin–orbit coupling, which would split Se 4p.", "The remaining notes are on the crystal's structure and ground state.", "r²SCAN+rVV10 can give a metal moments that are too large, or that the real one lacks, and can choose the wrong order."], "caution": "The crystal's structure or ground state is in some doubt; see the notes after the results.", "structure": {"cell": {"a": 3.476, "c": 12.816}, "sites": [["Nb", "2b", 0, 1, 0.25], ["Se", "4f", "-1/3", "1/3", 0.1201]], "relaxed_in": "r²SCAN+rVV10", "starting_structure": "a calculated one from the Alexandria database"}, "values": {"filled_shells": {"Nb 4d": {"electrons_per_atom": 4.1, "centre_eV": null, "lower_mark_eV": null, "upper_mark_eV": -0.7}, "Se 4p": {"electrons_per_atom": 4.3, "centre_eV": -3.05, "lower_mark_eV": -5.0, "upper_mark_eV": -1.2}}, "states_at_the_fermi_level_per_eV_per_atom": 0.33, "mean_states_per_eV_per_atom_in_ranges_from_the_fermi_level": {"−1.5 to 0 eV": 0.5, "−0.3 to 0 eV": 0.2, "0 to 0.3 eV": 0.6, "0 to 1.5 eV": 0.23}, "shares_at_the_fermi_level_percent": {"Nb 4d": 74, "Se 4p": 20, "the rest": 6}, "states_at_the_fermi_level_per_eV_per_atom_of_its_element": {"Nb 4d": 0.74, "Se 4p": 0.099}}, "ground_state": {"method": "r²SCAN+rVV10", "program": "our DFT code", "energy_above_hull_meV_per_atom": 0, "magnetic_order": "ferromagnetic", "kind_of_order_is_decided_in_this_method": false}, "notes_on_the_results": {"notes": ["Part of Nb 4d lies far down, among the s bands, which pull its lower mark down to −8.1 eV, and can pull its centre too, which comes out at −2.93 eV, so neither is given as a value.", "Within 1.5 eV of the Fermi level the density of states, per eV and atom and averaged over about 0.1 eV, is highest (0.98) at the lower end of that range. Within 1.5 eV of the Fermi level it is lowest (0.030) at +1.20 eV.", "The remaining notes are on the crystal's structure and ground state.", "The magnetic order is undecided, since the lowest states are too close to rank with confidence."]}, "run_times": {"this_property": ["Our DFT code, r²SCAN+rVV10 single point with density of states (24 atoms, 90 k-points, 570-point k-mesh for the density of states, spin-polarised): 4.1 min on 16 vCPUs (AMD EPYC)."]}}